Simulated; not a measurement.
{"formula": "HgGa4Sb4Te", "space_group": "R3m", "property": "point defect", "of": {"defect": "C on Sb's site", "site": ["Sb", "3a", 0, 0, 0.8466]}, "method": {"name": "DD-RSH-CAM supercell at one k-point, with the atoms held where r²SCAN+rVV10 left them after a search in PBEsol, and corrected for its size", "program": "VASP 6.6.1, with our DFT code for the band gap and the permittivities, and pydefect 0.10.1 for the correction", "known_error": "Four deep acceptors' levels were 0.4 to 1.2 eV deeper than measured."}, "notes": ["Those differ slightly, which adds to the error of any difference between the runs, and can by itself fail a check.", "Only the nearest neighbours are listed, so longer bonds may be left out.", "A shallow level's depth isn't the hybrid's own, since the model takes its mass and permittivity from the study in r²SCAN.", "The remaining notes are on the crystal's structure and ground state.", "Without spin–orbit coupling, a narrow gap in r²SCAN+rVV10 of a compound of Sb, Te, Hg or Tl can be too wide as well as too narrow.", "With spin–orbit coupling a gap in r²SCAN+rVV10 is usually too narrow, so it needn't be nearer the real one than the gap without."], "caution": "Some of these results are doubtful; see the notes after them.", "structure": {"cell": {"a": 4.352, "c": 54.059}, "sites": [["Hg", "3a", 0, 0, 0], ["Ga", "3a", 0, 0, 0.196], ["Ga", "3a", 0, 0, 0.3993], ["Ga", "3a", 0, 0, 0.594], ["Ga", "3a", 0, 0, 0.7976], ["Sb", "3a", 0, 0, 0.0502], ["Sb", "3a", 0, 0, 0.245], ["Sb", "3a", 0, 0, 0.4483], ["Sb", "3a", 0, 0, 0.8466], ["Te", "3a", 0, 0, 0.6425]], "relaxed_in": "r²SCAN+rVV10", "starting_structure": "a calculated one, made by putting other elements into a structure from the Materials Project or the Crystallography Open Database and relaxing it with the learned potential PET-OMat"}, "values": {"host_band_gap_eV": 0.69, "stable_charges": [0, -1], "transition_levels": [{"charges": "0/-1", "above_valence_band_eV": 0.02, "below_conduction_band_eV": 0.66, "kind": "shallow acceptor"}]}, "ground_state": {"method": "r²SCAN+rVV10", "program": "our DFT code", "energy_above_hull_meV_per_atom": 15, "magnetic_order": "none"}, "notes_on_the_results": {"notes": ["Charges from +1 to −1 were calculated, in a supercell of 70 atoms whose images lie 11.5 Å apart. There, at one mean-value k-point, away from Γ, VASP relaxed ten defect structures with PBEsol, and then, with r²SCAN+rVV10, the best at each charge that the defect held. A relaxation stops, often at its first step in the second functional, once it is predicted to gain under 4 meV more in the first or 8 meV in the second, and that gain is counted. One that runs out of steps may have up to 50 meV left. The size correction (after Kumagai and Oba) uses a static permittivity of 15.3 to 15.4 by axis, from our DFT code's perturbation theory with r²SCAN. That functional gives this crystal a direct gap of only 0.22 eV, so the permittivity is a rough one, from a coarse k-mesh that avoids the points of high symmetry. Of three sites it is on the one that is lowest at a charge of −1, by 0.03 and 0.29 eV in PBEsol. Its other charges were started only there, and on another site its levels may differ. Of the four sites that Sb has, only three were calculated.", "VASP then ran DD-RSH-CAM on two of the defect's structures and on the perfect cell, with the atoms held. Those are the states that were stable in r²SCAN or might become so, and the hybrid hasn't tested any other charge. The valence-band top is the perfect cell's highest level, moved by r²SCAN's step from its k-point to the true top, and the gap of 0.7 eV is DD-RSH-CAM's by our DFT code. Spin–orbit coupling is left out, and may narrow that gap by up to a few tenths of an eV. DD-RSH-CAM's share of exact exchange falls from 100% at short range to 6% at long range, which is the inverse of the crystal's electronic permittivity, and is half way between at 0.4 Å.", "As the Fermi level rises through the gap, the defect's charge goes from 0 to −1. (0/−1) is shallow: no deeper state of its hole was found, and a hydrogen-like model with a calculated band mass of 0.36 free-electron masses binds it by roughly 0.021 eV. No positive state was found to be stable in the gap.", "Counting from the valence-band top, the study from r²SCAN+rVV10's energies, in HSE06's gap of 0.6 eV, has (0/−1) shallow, about 0.021 eV from the valence-band top by a hydrogen-like model.", "At a charge of −1, it has 4 Ga at 2.06 to 2.10 Å, where Sb had 4 Ga at 2.66 Å.", "In DD-RSH-CAM some of the charge is in a band at a charge of 0, so that state is left out.", "These further numbers aren't settled. A state at a charge of 0 isn't counted, since some of the charge is in a band. If it is counted, then by DD-RSH-CAM's own states, at 0 and −1, (0/−1) lies 0.04 eV inside the valence band. The energy of so spread a hole depends on the cell. At its one k-point, the perfect crystal's highest filled level lies 0.22 eV below the valence-band top, and the hole gains up to 0.09 eV by exchange with itself."]}, "run_times": {"this_property": ["Our DFT code, r²SCAN DFPT permittivity and Born charges with their ground state (10 atoms, 169 k-points, 1,352-point k-mesh for the density and further k-points of its own for the field's response): 4.0 min on 16 vCPUs (AMD EPYC).", "Our DFT code, RPA@r²SCAN dielectric matrix at one q-point with its ground state (10 atoms, 4 k-points, 1,233 empty bands, 150 eV screening cutoff): 29 s on 16 vCPUs (AMD EPYC).", "Our DFT code, DD-RSH-CAM single point (10 atoms, 64 k-points): 2.1 min on 16 vCPUs (Intel Xeon).", "Our DFT code, DD-RSH-CAM's screened stand-in single point with band energies, 2 runs (10 atoms, 64 k-points, bands at 3 k-points): 2.0 to 2.2 min each on 16 vCPUs (AMD EPYC).", "Our DFT code, r²SCAN single point, 2 runs (10 atoms): 8 s (49 k-points) and 14 s (169 k-points) on 4 vCPUs (AMD EPYC).", "Our DFT code, r²SCAN single point with band energies, 3 runs (10 atoms, 100 k-points): from 12 s (bands at 3 k-points) to 18 s (bands at 55 k-points) on 4 vCPUs (AMD EPYC), summing to 47 s.", "Our DFT code, HSE06 single point with band energies, 2 runs (10 atoms, 64 k-points, bands at 3 k-points): 2.3 to 2.4 min each on 16 vCPUs (AMD EPYC).", "Our DFT code, r²SCAN single point with band energies (10 atoms, 100 k-points, bands at 4 k-points): 12 s on 4 vCPUs (Intel Xeon 6975P-C).", "Our DFT code, r²SCAN DFPT permittivity and Born charges with their ground state (10 atoms, 25 k-points): 5.8 min on 4 vCPUs (AMD EPYC 9R45).", "Our DFT code, r²SCAN DFPT Γ-point phonons with their ground state (10 atoms, 25 k-points): 52 min on 4 vCPUs (Intel Xeon 6975P-C).", "pydefect, finite-size charge corrections, 10 runs: 2 to 3 s each on 4 vCPUs, summing to 22 s.", "Its runs, timed or not, include those on the perfect crystal, and the semilocal search for the defect's structures."]}}